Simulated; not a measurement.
{"formula": "Ca3Ga2Ge4O14", "space_group": "C2", "property": "electric field gradients and quadrupole couplings", "method": {"name": "r²SCAN", "program": "dft", "known_error": "In our tests on 74 crystals, 83 quadrupole couplings of various elements lay typically 10% from the measured ones, and within 25% four times in five, though small ones can be far off."}, "notes": ["The gradients are for atoms at rest. Vzz is the tensor's principal value of largest size. A coupling is the size of eQVzz/h, for the isotope's tabulated quadrupole moment Q (Stone, IAEA, INDC(NDS)-0833, 2021). A site's number counts its element's sites in the structure's order.", "The remaining notes are on the crystal's structure and ground state.", "The gap in r²SCAN is typically 20 to 30% too narrow, by our tests."], "caution": "Some of these results are doubtful; see the notes after them.", "values": {"sites": {"Ca1": {"Vzz_1e21_V_per_m2": -2.51, "asymmetry": 0.5, "isotope": "43Ca", "quadrupole_coupling_size_MHz": 2.48, "highest_NQR_line_MHz": 0.517}, "Ca2": {"Vzz_1e21_V_per_m2": -2.41, "asymmetry": 0.26, "isotope": "43Ca", "quadrupole_coupling_size_MHz": 2.37, "highest_NQR_line_MHz": 0.506}, "Ga": {"Vzz_1e21_V_per_m2": -8.11, "asymmetry": 0.48, "Vzz_axis": "at 22° to its shortest bond (to O)", "isotope": "69Ga", "quadrupole_coupling_size_MHz": 33.5, "highest_NQR_line_MHz": 17.4}, "Ge1": {"Vzz_1e21_V_per_m2": -7.42, "asymmetry": 0.13, "isotope": "73Ge", "quadrupole_coupling_size_MHz": 35.2, "highest_NQR_line_MHz": 5.86}, "Ge2": {"Vzz_1e21_V_per_m2": -10.2, "asymmetry": 0.6, "isotope": "73Ge", "quadrupole_coupling_size_MHz": 48.5, "highest_NQR_line_MHz": 7.84}, "Ge3": {"Vzz_1e21_V_per_m2": -8.13, "asymmetry": 0.81, "isotope": "73Ge", "quadrupole_coupling_size_MHz": 38.5, "highest_NQR_line_MHz": 6.07}, "O1": {"Vzz_1e21_V_per_m2": 7.4, "asymmetry": 0.63, "isotope": "17O", "quadrupole_coupling_size_MHz": 4.58, "highest_NQR_line_MHz": 1.29}, "O2": {"Vzz_1e21_V_per_m2": 10.2, "asymmetry": 0.64, "isotope": "17O", "quadrupole_coupling_size_MHz": 6.31, "highest_NQR_line_MHz": 1.77}, "O3": {"Vzz_1e21_V_per_m2": 8.54, "asymmetry": 0.83, "isotope": "17O", "quadrupole_coupling_size_MHz": 5.29, "highest_NQR_line_MHz": 1.44}, "O4": {"Vzz_1e21_V_per_m2": 7.73, "asymmetry": 0.84, "isotope": "17O", "quadrupole_coupling_size_MHz": 4.79, "highest_NQR_line_MHz": 1.3}, "O5": {"Vzz_1e21_V_per_m2": 7.97, "asymmetry": 0.57, "isotope": "17O", "quadrupole_coupling_size_MHz": 4.93, "highest_NQR_line_MHz": 1.4}, "O6": {"Vzz_1e21_V_per_m2": 9.42, "asymmetry": 0.02, "isotope": "17O", "quadrupole_coupling_size_MHz": 5.83, "highest_NQR_line_MHz": 1.75}, "O7": {"Vzz_1e21_V_per_m2": 8.1, "asymmetry": 0.6, "isotope": "17O", "quadrupole_coupling_size_MHz": 5.01, "highest_NQR_line_MHz": 1.42}}}, "structure": {"cell": {"a": 13.868, "b": 8.166, "c": 4.97, "beta": 91.39}, "sites": [["Ca", "2a", 0, 0, 0], ["Ca", "4c", 0.2137, 0.3821, 0.9998], ["Ga", "4c", 0.1141, 0.7143, 0.4829], ["Ge", "2a", 0, 0.5912, 0], ["Ge", "2b", 0, 0.345, 0.5], ["Ge", "4c", 0.1688, 0.0919, 0.4663], ["O", "4c", 0.0351, 0.7608, 0.7634], ["O", "4c", 0.0681, 0.4384, 0.7556], ["O", "4c", 0.0713, 0.2045, 0.3127], ["O", "4c", 0.1095, 0.5579, 0.2168], ["O", "4c", 0.1539, 0.9033, 0.2997], ["O", "4c", 0.1651, 0.089, 0.8101], ["O", "4c", 0.2308, 0.6812, 0.6817]], "relaxed_in": "r²SCAN", "starting_structure": "a calculated one from the Materials Project"}, "ground_state": {"method": "r²SCAN", "program": "dft", "energy_above_hull_meV_per_atom": 31, "magnetic_order": "none"}, "notes_on_the_results": {"notes": ["By Löwdin's projections, Ga's p orbital along the axis of Vzz holds 0.44 electrons, and the two across it 0.42 each on average. These counts move charge from anions to cations, so they compare only between sites with like neighbours, and to about 0.03 electron. In our tests an imbalance of under 0.2 electron followed the gradient poorly.", "Where the asymmetry is near 1, Vzz's sign and axis say little."]}, "run_times": {"this_property": ["r²SCAN single point with electric field gradients (23 atoms, 144 k-points): 13 s on 16 vCPUs (AMD EPYC).", "r²SCAN single point (23 atoms, 144 k-points): 14 s on 16 vCPUs (AMD EPYC).", "Together these used 7.2 vCPU-minutes."]}}